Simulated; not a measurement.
{"material": "amorphous Nb₀.₉Hf₀.₁O₂.₄₅ on GaN", "family": "amorphous insulators on GaN and silicon carbide", "design": {"channel": "GaN", "host": "Nb", "guest": "Hf", "share": 0.1, "nitrogen": 0}, "what": "one periodic stack of amorphous Nb₀.₉Hf₀.₁O₂.₄₅ and GaN(0001), with two interfaces", "formula": "Ga120Hf3Nb28H18N120O85", "method": "Quenched from the melt with the learned potential PET-MAD, and partly relaxed in r²SCAN with the channel's inner planes held. The barriers use this stack's line-up, HSE06 edges for the channel, and dielectric-dependent PBE0 edges for the vibrating glass. The channel is two mirrored halves, whose backs are capped with hydrogen and face each other across a gap.", "check_against_measurements": {"summary": "Barriers for holes were compared with 18 photoemission values from three groups, mostly of simple oxides on GaN. A change of insulator within one group's values was 0.63 eV off, against 1.03 eV for predicting no change, but among the metal oxides alone it was hardly better than predicting no change. Barriers for electrons failed the same check (1.6 eV off, no better than no change), and oxynitrides, the interface's own dipole and the other properties are unchecked.", "properties": {"barrier for holes": {"bar": "missed, with an error in a change of 0.63 eV, where 0.5 was allowed and predicting no change gives 1.03", "least_change_taken_as_resolved": "0.65 eV"}}, "failed": {"barrier for electrons": "an error in a change of 1.63 eV, against a bar of 0.50 and 1.60 for predicting no change"}}, "known_limit": "Against 12 measured cases on GaN and SiC, ten of this method's conduction edges were within about 0.8 eV, as often high as low. MgO's was about 3 eV too low, and that of an oxide of Al and Ti 1.5 eV too high. So a change in the barrier for electrons between insulators was no better than predicting none.", "caveats": ["By our own rule, a cell is partly crystallised if its cations' strongest Bragg peak is over half a perfect crystal's. Glassy ones have 0.15 to 0.4 of it, and some lie between.", "The hybrid's gaps of these glasses can miss those of real films by about 2 eV either way. Silica's is 9.9 eV against a measured 8.9 (Afanas'ev and Stesmans, 2000), and MgO's barriers on GaN are 2.3 eV for holes and 0.1 for electrons, against a measured 1.2 and 2.8 (Supardan and colleagues, 2019)."], "quench_ps": 13.8, "partly_crystallised": false, "strongest_bragg_peak_of_the_cations": 0.216, "barriers_ev": {"electrons": 0.831, "holes": 1.366}, "r2scan_gap_at_one_k_point_ev": 2.116, "largest_force_left_ev_angstrom": 0.489, "structure_from_learned_potential": {"lattice_angstrom": [[9.567, 5.524, 0.0], [-9.567, 5.524, 0.0], [0.0, 0.0, 50.457]], "sites_fractional": [["Ga", 0.0002, 0.5017, 0.5552], ["Ga", 0.1638, 0.8316, 0.5559], ["Ga", 0.0021, 0.004, 0.5547], ["Ga", 0.1688, 0.3397, 0.5564], ["Ga", 0.3334, 0.6683, 0.5567], ["Ga", 0.331, 0.166, 0.5561], ["Ga", 0.4993, 0.5024, 0.5545], ["Ga", 0.6671, 0.8335, 0.5547], ["Ga", 0.5001, 0.9992, 0.5548], ["Ga", 0.6652, 0.334, 0.5547], ["Ga", 0.8338, 0.6704, 0.5555], ["Ga", 0.8364, 0.1689, 0.5574], ["N", 0.1662, 0.6682, 0.543], ["N", 0.3317, 0.999, 0.5431], ["N", 0.1679, 0.1714, 0.5437], ["N", 0.3353, 0.504, 0.5425], ["N", 0.501, 0.8337, 0.5433], ["N", 0.4974, 0.3326, 0.5435], ["N", 0.6675, 0.6671, 0.5425], ["N", 0.8336, 0.0029, 0.5432], ["N", 0.6683, 0.1673, 0.5441], ["N", 0.8321, 0.5017, 0.5435], ["N", 0.0015, 0.8363, 0.5428], ["N", 0.9984, 0.3346, 0.5434], ["Ga", 0.167, 0.6671, 0.5046], ["Ga", 0.3326, 0.9996, 0.5046], ["Ga", 0.1671, 0.1678, 0.5048], ["Ga", 0.3333, 0.5007, 0.5045], ["Ga", 0.4996, 0.8326, 0.5046], ["Ga", 0.4992, 0.333, 0.5046], ["Ga", 0.667, 0.6667, 0.5042], ["Ga", 0.8334, 0.0009, 0.5046], ["Ga", 0.6675, 0.1665, 0.5048], ["Ga", 0.8336, 0.5006, 0.5046], ["Ga", 0.0006, 0.8337, 0.5044], ["Ga", 0.9997, 0.3332, 0.5048], ["N", 0.0, 0.5, 0.4919], ["N", 0.1667, 0.8333, 0.4919], ["N", 0.0, 0.0, 0.4919], ["N", 0.1667, 0.3333, 0.4919], ["N", 0.3333, 0.6667, 0.4919], ["N", 0.3333, 0.1667, 0.4919], ["N", 0.5, 0.5, 0.4919], ["N", 0.6667, 0.8333, 0.4919], ["N", 0.5, 0.0, 0.4919], ["N", 0.6667, 0.3333, 0.4919], ["N", 0.8333, 0.6667, 0.4919], ["N", 0.8333, 0.1667, 0.4919], ["Ga", 0.0, 0.5, 0.4531], ["Ga", 0.1667, 0.8333, 0.4531], ["Ga", 0.0, 0.0, 0.4531], ["Ga", 0.1667, 0.3333, 0.4531], ["Ga", 0.3333, 0.6667, 0.4531], ["Ga", 0.3333, 0.1667, 0.4531], ["Ga", 0.5, 0.5, 0.4531], ["Ga", 0.6667, 0.8333, 0.4531], ["Ga", 0.5, 0.0, 0.4531], ["Ga", 0.6667, 0.3333, 0.4531], ["Ga", 0.8333, 0.6667, 0.4531], ["Ga", 0.8333, 0.1667, 0.4531], ["N", 0.1667, 0.6667, 0.4404], ["N", 0.3333, 1.0, 0.4404], ["N", 0.1667, 0.1667, 0.4404], ["N", 0.3333, 0.5, 0.4404], ["N", 0.5, 0.8333, 0.4404], ["N", 0.5, 0.3333, 0.4404], ["N", 0.6667, 0.6667, 0.4404], ["N", 0.8333, 1.0, 0.4404], ["N", 0.6667, 0.1667, 0.4404], ["N", 0.8333, 0.5, 0.4404], ["N", 0.0, 0.8333, 0.4404], ["N", 1.0, 0.3333, 0.4404], ["Ga", 0.1667, 0.6667, 0.4017], ["Ga", 0.3333, 1.0, 0.4017], ["Ga", 0.1667, 0.1667, 0.4017], ["Ga", 0.3333, 0.5, 0.4017], ["Ga", 0.5, 0.8333, 0.4017], ["Ga", 0.5, 0.3333, 0.4017], ["Ga", 0.6667, 0.6667, 0.4017], ["Ga", 0.8333, 1.0, 0.4017], ["Ga", 0.6667, 0.1667, 0.4017], ["Ga", 0.8333, 0.5, 0.4017], ["Ga", 0.0, 0.8333, 0.4017], ["Ga", 1.0, 0.3333, 0.4017], ["N", 0.0, 0.5, 0.389], ["N", 0.1667, 0.8333, 0.389], ["N", 0.0, 0.0, 0.389], ["N", 0.1667, 0.3333, 0.389], ["N", 0.3333, 0.6667, 0.389], ["N", 0.3333, 0.1667, 0.389], ["N", 0.5, 0.5, 0.389], ["N", 0.6667, 0.8333, 0.389], ["N", 0.5, 0.0, 0.389], ["N", 0.6667, 0.3333, 0.389], ["N", 0.8333, 0.6667, 0.389], ["N", 0.8333, 0.1667, 0.389], ["Ga", 0.0, 0.5, 0.3502], ["Ga", 0.1667, 0.8333, 0.3502], ["Ga", 0.0, 0.0, 0.3502], ["Ga", 0.1667, 0.3333, 0.3502], ["Ga", 0.3333, 0.6667, 0.3502], ["Ga", 0.3333, 0.1667, 0.3502], ["Ga", 0.5, 0.5, 0.3502], ["Ga", 0.6667, 0.8333, 0.3502], ["Ga", 0.5, 0.0, 0.3502], ["Ga", 0.6667, 0.3333, 0.3502], ["Ga", 0.8333, 0.6667, 0.3502], ["Ga", 0.8333, 0.1667, 0.3502], ["N", 0.1667, 0.6667, 0.3375], ["N", 0.3333, 1.0, 0.3375], ["N", 0.1667, 0.1667, 0.3375], ["N", 0.3333, 0.5, 0.3375], ["N", 0.5, 0.8333, 0.3375], ["N", 0.5, 0.3333, 0.3375], ["N", 0.6667, 0.6667, 0.3375], ["N", 0.8333, 1.0, 0.3375], ["N", 0.6667, 0.1667, 0.3375], ["N", 0.8333, 0.5, 0.3375], ["N", 0.0, 0.8333, 0.3375], ["N", 1.0, 0.3333, 0.3375], ["H", 0.3333, 1.0, 0.3173], ["H", 0.1667, 0.1667, 0.3173], ["H", 0.3333, 0.5, 0.3173], ["H", 0.5, 0.8333, 0.3173], ["H", 0.6667, 0.6667, 0.3173], ["H", 0.6667, 0.1667, 0.3173], ["H", 0.8333, 0.5, 0.3173], ["H", 0.0, 0.8333, 0.3173], ["H", 1.0, 0.3333, 0.3173], ["Ga", 0.0029, 0.4991, 0.0006], ["Ga", 0.1694, 0.8308, 0.0041], ["Ga", 0.9989, 0.9991, 0.0022], ["Ga", 0.1741, 0.3303, 0.9944], ["Ga", 0.3337, 0.6651, 0.0016], ["Ga", 0.3353, 0.1677, 0.0015], ["Ga", 0.5066, 0.5058, 0.9994], ["Ga", 0.6665, 0.8346, 0.9994], ["Ga", 0.4967, 0.9998, 0.9993], ["Ga", 0.6675, 0.3396, 0.9976], ["Ga", 0.8414, 0.6684, 0.0022], ["Ga", 0.8321, 0.1666, 0.0003], ["N", 0.1683, 0.6631, 0.0144], ["N", 0.3353, 0.0006, 0.0142], ["N", 0.1675, 0.1668, 0.0123], ["N", 0.335, 0.4962, 0.0118], ["N", 0.4998, 0.8349, 0.0129], ["N", 0.502, 0.3377, 0.0122], ["N", 0.6731, 0.6717, 0.0128], ["N", 0.8308, 0.0, 0.0133], ["N", 0.6641, 0.1707, 0.0115], ["N", 0.8351, 0.497, 0.0133], ["N", 0.0043, 0.8354, 0.0143], ["N", 0.0056, 0.3306, 0.0105], ["Ga", 0.1669, 0.6655, 0.0524], ["Ga", 0.3346, 0.0006, 0.0522], ["Ga", 0.1671, 0.1679, 0.051], ["Ga", 0.3329, 0.498, 0.0507], ["Ga", 0.5002, 0.834, 0.0513], ["Ga", 0.5013, 0.3347, 0.051], ["Ga", 0.6671, 0.6676, 0.0514], ["Ga", 0.8321, 0.9996, 0.0516], ["Ga", 0.6659, 0.1677, 0.0506], ["Ga", 0.8332, 0.4986, 0.0515], ["Ga", 0.0003, 0.8337, 0.0525], ["Ga", 0.002, 0.3327, 0.0502], ["N", 0.0, 0.5, 0.0642], ["N", 0.1667, 0.8333, 0.0642], ["N", 0.0, 0.0, 0.0642], ["N", 0.1667, 0.3333, 0.0642], ["N", 0.3333, 0.6667, 0.0642], ["N", 0.3333, 0.1667, 0.0642], ["N", 0.5, 0.5, 0.0642], ["N", 0.6667, 0.8333, 0.0642], ["N", 0.5, 0.0, 0.0642], ["N", 0.6667, 0.3333, 0.0642], ["N", 0.8333, 0.6667, 0.0642], ["N", 0.8333, 0.1667, 0.0642], ["Ga", 0.0, 0.5, 0.1029], ["Ga", 0.1667, 0.8333, 0.1029], ["Ga", 0.0, 0.0, 0.1029], ["Ga", 0.1667, 0.3333, 0.1029], ["Ga", 0.3333, 0.6667, 0.1029], ["Ga", 0.3333, 0.1667, 0.1029], ["Ga", 0.5, 0.5, 0.1029], ["Ga", 0.6667, 0.8333, 0.1029], ["Ga", 0.5, 0.0, 0.1029], ["Ga", 0.6667, 0.3333, 0.1029], ["Ga", 0.8333, 0.6667, 0.1029], ["Ga", 0.8333, 0.1667, 0.1029], ["N", 0.1667, 0.6667, 0.1156], ["N", 0.3333, 1.0, 0.1156], ["N", 0.1667, 0.1667, 0.1156], ["N", 0.3333, 0.5, 0.1156], ["N", 0.5, 0.8333, 0.1156], ["N", 0.5, 0.3333, 0.1156], ["N", 0.6667, 0.6667, 0.1156], ["N", 0.8333, 1.0, 0.1156], ["N", 0.6667, 0.1667, 0.1156], ["N", 0.8333, 0.5, 0.1156], ["N", 0.0, 0.8333, 0.1156], ["N", 1.0, 0.3333, 0.1156], ["Ga", 0.1667, 0.6667, 0.1544], ["Ga", 0.3333, 1.0, 0.1544], ["Ga", 0.1667, 0.1667, 0.1544], ["Ga", 0.3333, 0.5, 0.1544], ["Ga", 0.5, 0.8333, 0.1544], ["Ga", 0.5, 0.3333, 0.1544], ["Ga", 0.6667, 0.6667, 0.1544], ["Ga", 0.8333, 1.0, 0.1544], ["Ga", 0.6667, 0.1667, 0.1544], ["Ga", 0.8333, 0.5, 0.1544], ["Ga", 0.0, 0.8333, 0.1544], ["Ga", 1.0, 0.3333, 0.1544], ["N", 0.0, 0.5, 0.1671], ["N", 0.1667, 0.8333, 0.1671], ["N", 0.0, 0.0, 0.1671], ["N", 0.1667, 0.3333, 0.1671], ["N", 0.3333, 0.6667, 0.1671], ["N", 0.3333, 0.1667, 0.1671], ["N", 0.5, 0.5, 0.1671], ["N", 0.6667, 0.8333, 0.1671], ["N", 0.5, 0.0, 0.1671], ["N", 0.6667, 0.3333, 0.1671], ["N", 0.8333, 0.6667, 0.1671], ["N", 0.8333, 0.1667, 0.1671], ["Ga", 0.0, 0.5, 0.2059], ["Ga", 0.1667, 0.8333, 0.2059], ["Ga", 0.0, 0.0, 0.2059], ["Ga", 0.1667, 0.3333, 0.2059], ["Ga", 0.3333, 0.6667, 0.2059], ["Ga", 0.3333, 0.1667, 0.2059], ["Ga", 0.5, 0.5, 0.2059], ["Ga", 0.6667, 0.8333, 0.2059], ["Ga", 0.5, 0.0, 0.2059], ["Ga", 0.6667, 0.3333, 0.2059], ["Ga", 0.8333, 0.6667, 0.2059], ["Ga", 0.8333, 0.1667, 0.2059], ["N", 0.1667, 0.6667, 0.2186], ["N", 0.3333, 1.0, 0.2186], ["N", 0.1667, 0.1667, 0.2186], ["N", 0.3333, 0.5, 0.2186], ["N", 0.5, 0.8333, 0.2186], ["N", 0.5, 0.3333, 0.2186], ["N", 0.6667, 0.6667, 0.2186], ["N", 0.8333, 1.0, 0.2186], ["N", 0.6667, 0.1667, 0.2186], ["N", 0.8333, 0.5, 0.2186], ["N", 0.0, 0.8333, 0.2186], ["N", 1.0, 0.3333, 0.2186], ["H", 0.3333, 1.0, 0.2388], ["H", 0.1667, 0.1667, 0.2388], ["H", 0.3333, 0.5, 0.2388], ["H", 0.5, 0.8333, 0.2388], ["H", 0.6667, 0.6667, 0.2388], ["H", 0.6667, 0.1667, 0.2388], ["H", 0.8333, 0.5, 0.2388], ["H", 0.0, 0.8333, 0.2388], ["H", 1.0, 0.3333, 0.2388], ["O", 0.0458, 0.3303, 0.6371], ["O", 0.2154, 0.6064, 0.8295], ["O", 0.7675, 0.8357, 0.685], ["O", 0.9742, 0.9234, 0.8907], ["O", 0.4814, 0.9887, 0.9615], ["O", 0.4873, 0.8021, 0.919], ["O", 0.2735, 0.0838, 0.6793], ["Nb", 0.9595, 0.9696, 0.9305], ["O", 0.2075, 0.8261, 0.8704], ["Nb", 0.8419, 0.8598, 0.6108], ["O", 0.0069, 0.5263, 0.5921], ["O", 0.7872, 0.1391, 0.9646], ["Nb", 0.7727, 0.7375, 0.8893], ["O", 0.3578, 0.5431, 0.6383], ["O", 0.6552, 0.1718, 0.8234], ["O", 0.4764, 0.9859, 0.5916], ["O", 0.3571, 0.055, 0.7675], ["Nb", 0.2799, 0.9852, 0.9454], ["O", 0.1828, 0.0404, 0.849], ["Nb", 0.1967, 0.7666, 0.8318], ["O", 0.9543, 0.7995, 0.6376], ["O", 0.7397, 0.5548, 0.6847], ["O", 0.4821, 0.1516, 0.6354], ["Hf", 0.5004, 0.0812, 0.7978], ["O", 0.3513, 0.9143, 0.8155], ["Nb", 0.8484, 0.243, 0.8274], ["O", 0.1886, 0.6806, 0.9187], ["O", 0.8764, 0.6655, 0.9666], ["O", 0.687, 0.8232, 0.5911], ["O", 0.8492, 0.1504, 0.6752], ["Nb", 0.1831, 0.0156, 0.7616], ["O", 0.5568, 0.5607, 0.9632], ["O", 0.5742, 0.2205, 0.6872], ["O", 0.6548, 0.3323, 0.5917], ["O", 0.6259, 0.5731, 0.9113], ["O", 0.3144, 0.6351, 0.8752], ["O", 0.5271, 0.3919, 0.7247], ["O", 0.5345, 0.4073, 0.6415], ["O", 0.0291, 0.5281, 0.9649], ["O", 0.1949, 0.0991, 0.7289], ["Nb", 0.5167, 0.5496, 0.6263], ["Nb", 0.1743, 0.944, 0.7057], ["O", 0.8132, 0.9156, 0.7614], ["O", 0.2768, 0.2107, 0.8922], ["O", 0.6408, 0.0908, 0.9126], ["O", 0.4981, 0.9248, 0.8719], ["O", 0.0818, 0.849, 0.9281], ["Hf", 0.1831, 0.9996, 0.8885], ["O", 0.0524, 0.7411, 0.8143], ["O", 0.6313, 0.8357, 0.9631], ["O", 0.687, 0.8277, 0.8718], ["O", 0.1741, 0.3724, 0.5911], ["O", 0.8181, 0.5184, 0.634], ["Nb", 0.8777, 0.1841, 0.6308], ["Nb", 0.4214, 0.043, 0.6704], ["O", 0.8547, 0.2084, 0.7535], ["O", 0.7528, 0.249, 0.6388], ["Nb", 0.6522, 0.3334, 0.6272], ["Nb", 0.722, 0.5547, 0.9421], ["O", 0.1356, 0.0867, 0.7928], ["Nb", 0.2423, 0.1751, 0.8236], ["O", 0.6666, 0.3916, 0.9623], ["O", 0.2432, 0.3432, 0.8345], ["O", 0.2985, 0.9136, 0.6441], ["O", 0.6889, 0.7007, 0.6393], ["O", 0.3176, 0.1323, 0.5925], ["O", 0.412, 0.2053, 0.8145], ["Nb", 0.4656, 0.6454, 0.9414], ["O", 0.3188, 0.6684, 0.5922], ["O", 0.9659, 0.9792, 0.9667], ["O", 0.1644, 0.3705, 0.8877], ["O", 0.015, 0.1673, 0.921], ["O", 0.1776, 0.0822, 0.9304], ["O", 0.5119, 0.5144, 0.5911], ["O", 0.7743, 0.9681, 0.9181], ["O", 0.8918, 0.3927, 0.7977], ["O", 0.1113, 0.6324, 0.6374], ["O", 0.8092, 0.4354, 0.732], ["Nb", 0.186, 0.4532, 0.855], ["O", 0.1913, 0.8216, 0.9677], ["O", 0.5512, 0.9631, 0.6674], ["O", 0.1131, 0.8511, 0.7422], ["O", 0.3564, 0.143, 0.9662], ["O", 0.8199, 0.7725, 0.9292], ["Nb", 0.7123, 0.9795, 0.6825], ["O", 0.8487, 0.172, 0.5943], ["Nb", 0.6508, 0.0053, 0.9437], ["Nb", 0.8101, 0.3428, 0.7647], ["O", 0.9995, 0.3861, 0.8494], ["O", 0.8699, 0.5494, 0.9221], ["O", 0.9862, 0.9929, 0.5915], ["O", 0.6288, 0.2504, 0.7716], ["O", 0.9002, 0.144, 0.8095], ["Nb", 0.3355, 0.9918, 0.6091], ["O", 0.5844, 0.9757, 0.7781], ["O", 0.8217, 0.6509, 0.8678], ["O", 0.2083, 0.313, 0.9593], ["O", 0.8007, 0.1305, 0.8624], ["O", 0.3525, 0.4923, 0.9221], ["Nb", 0.207, 0.2849, 0.9198], ["O", 0.8578, 0.6993, 0.5919], ["O", 0.3432, 0.9808, 0.9109], ["O", 0.3434, 0.643, 0.9654], ["O", 0.83, 0.9872, 0.6371], ["O", 0.6679, 0.9751, 0.7183], ["Hf", 0.1912, 0.5161, 0.6153], ["Nb", 0.7289, 0.0081, 0.7551], ["Nb", 0.8351, 0.731, 0.6692], ["O", 0.0046, 0.8129, 0.6894], ["Nb", 0.0407, 0.6568, 0.9401], ["O", 0.3239, 0.9132, 0.7011], ["Nb", 0.658, 0.3903, 0.7073], ["Nb", 0.9887, 0.6497, 0.6167], ["O", 0.1615, 0.8324, 0.5942], ["Nb", 0.3399, 0.7888, 0.8923], ["Nb", 0.6833, 0.993, 0.8841]]}, "structure_after_r2scan": {"lattice_angstrom": [[9.567, 5.524, 0.0], [-9.567, 5.524, 0.0], [0.0, 0.0, 50.457]], "sites_fractional": [["Ga", 1.0, 0.4995, 0.5559], ["Ga", 0.1633, 0.8292, 0.5572], ["Ga", 0.0018, 0.0007, 0.554], ["Ga", 0.1675, 0.3359, 0.5566], ["Ga", 0.3323, 0.6647, 0.5573], ["Ga", 0.33, 0.1632, 0.5563], ["Ga", 0.4991, 0.4999, 0.555], ["Ga", 0.6678, 0.8321, 0.5548], ["Ga", 0.4975, 0.9962, 0.5565], ["Ga", 0.6642, 0.3303, 0.5556], ["Ga", 0.8338, 0.6665, 0.5556], ["Ga", 0.8361, 0.1644, 0.5586], ["N", 0.166, 0.6664, 0.5435], ["N", 0.3308, 0.9964, 0.5436], ["N", 0.1679, 0.169, 0.5435], ["N", 0.3345, 0.5009, 0.5429], ["N", 0.5002, 0.832, 0.544], ["N", 0.4973, 0.3301, 0.5438], ["N", 0.6675, 0.6647, 0.5427], ["N", 0.834, 0.0012, 0.543], ["N", 0.6673, 0.1633, 0.5449], ["N", 0.8311, 0.4976, 0.5438], ["N", 0.0013, 0.8322, 0.5428], ["N", 0.9968, 0.3316, 0.5439], ["Ga", 0.1669, 0.6671, 0.505], ["Ga", 0.3325, 0.999, 0.505], ["Ga", 0.1674, 0.1679, 0.5047], ["Ga", 0.3332, 0.5004, 0.5047], ["Ga", 0.4994, 0.8328, 0.505], ["Ga", 0.4993, 0.3328, 0.5048], ["Ga", 0.667, 0.6664, 0.5044], ["Ga", 0.8334, 0.0009, 0.5046], ["Ga", 0.6673, 0.1657, 0.5054], ["Ga", 0.8334, 0.4999, 0.5048], ["Ga", 0.0008, 0.833, 0.5045], ["Ga", 0.9993, 0.3327, 0.5052], ["N", 0.0, 0.5, 0.4919], ["N", 0.1667, 0.8333, 0.4919], ["N", 0.0, 0.0, 0.4919], ["N", 0.1667, 0.3333, 0.4919], ["N", 0.3333, 0.6667, 0.4919], ["N", 0.3333, 0.1667, 0.4919], ["N", 0.5, 0.5, 0.4919], ["N", 0.6667, 0.8333, 0.4919], ["N", 0.5, 0.0, 0.4919], ["N", 0.6667, 0.3333, 0.4919], ["N", 0.8333, 0.6667, 0.4919], ["N", 0.8333, 0.1667, 0.4919], ["Ga", 0.0, 0.5, 0.4531], ["Ga", 0.1667, 0.8333, 0.4531], ["Ga", 0.0, 0.0, 0.4531], ["Ga", 0.1667, 0.3333, 0.4531], ["Ga", 0.3333, 0.6667, 0.4531], ["Ga", 0.3333, 0.1667, 0.4531], ["Ga", 0.5, 0.5, 0.4531], ["Ga", 0.6667, 0.8333, 0.4531], ["Ga", 0.5, 0.0, 0.4531], ["Ga", 0.6667, 0.3333, 0.4531], ["Ga", 0.8333, 0.6667, 0.4531], ["Ga", 0.8333, 0.1667, 0.4531], ["N", 0.1667, 0.6667, 0.4404], ["N", 0.3333, 1.0, 0.4404], ["N", 0.1667, 0.1667, 0.4404], ["N", 0.3333, 0.5, 0.4404], ["N", 0.5, 0.8333, 0.4404], ["N", 0.5, 0.3333, 0.4404], ["N", 0.6667, 0.6667, 0.4404], ["N", 0.8333, 1.0, 0.4404], ["N", 0.6667, 0.1667, 0.4404], ["N", 0.8333, 0.5, 0.4404], ["N", 0.0, 0.8333, 0.4404], ["N", 1.0, 0.3333, 0.4404], ["Ga", 0.1667, 0.6667, 0.4017], ["Ga", 0.3333, 1.0, 0.4017], ["Ga", 0.1667, 0.1667, 0.4017], ["Ga", 0.3333, 0.5, 0.4017], ["Ga", 0.5, 0.8333, 0.4017], ["Ga", 0.5, 0.3333, 0.4017], ["Ga", 0.6667, 0.6667, 0.4017], ["Ga", 0.8333, 1.0, 0.4017], ["Ga", 0.6667, 0.1667, 0.4017], ["Ga", 0.8333, 0.5, 0.4017], ["Ga", 0.0, 0.8333, 0.4017], ["Ga", 1.0, 0.3333, 0.4017], ["N", 0.0, 0.5, 0.389], ["N", 0.1667, 0.8333, 0.389], ["N", 0.0, 0.0, 0.389], ["N", 0.1667, 0.3333, 0.389], ["N", 0.3333, 0.6667, 0.389], ["N", 0.3333, 0.1667, 0.389], ["N", 0.5, 0.5, 0.389], ["N", 0.6667, 0.8333, 0.389], ["N", 0.5, 0.0, 0.389], ["N", 0.6667, 0.3333, 0.389], ["N", 0.8333, 0.6667, 0.389], ["N", 0.8333, 0.1667, 0.389], ["Ga", 0.0, 0.5, 0.3502], ["Ga", 0.1667, 0.8333, 0.3502], ["Ga", 0.0, 0.0, 0.3502], ["Ga", 0.1667, 0.3333, 0.3502], ["Ga", 0.3333, 0.6667, 0.3502], ["Ga", 0.3333, 0.1667, 0.3502], ["Ga", 0.5, 0.5, 0.3502], ["Ga", 0.6667, 0.8333, 0.3502], ["Ga", 0.5, 0.0, 0.3502], ["Ga", 0.6667, 0.3333, 0.3502], ["Ga", 0.8333, 0.6667, 0.3502], ["Ga", 0.8333, 0.1667, 0.3502], ["N", 0.1667, 0.6667, 0.3375], ["N", 0.3333, 1.0, 0.3375], ["N", 0.1667, 0.1667, 0.3375], ["N", 0.3333, 0.5, 0.3375], ["N", 0.5, 0.8333, 0.3375], ["N", 0.5, 0.3333, 0.3375], ["N", 0.6667, 0.6667, 0.3375], ["N", 0.8333, 1.0, 0.3375], ["N", 0.6667, 0.1667, 0.3375], ["N", 0.8333, 0.5, 0.3375], ["N", 0.0, 0.8333, 0.3375], ["N", 1.0, 0.3333, 0.3375], ["H", 0.3333, 1.0, 0.3173], ["H", 0.1667, 0.1667, 0.3173], ["H", 0.3333, 0.5, 0.3173], ["H", 0.5, 0.8333, 0.3173], ["H", 0.6667, 0.6667, 0.3173], ["H", 0.6667, 0.1667, 0.3173], ["H", 0.8333, 0.5, 0.3173], ["H", 0.0, 0.8333, 0.3173], ["H", 1.0, 0.3333, 0.3173], ["Ga", 0.0027, 0.4986, 0.001], ["Ga", 0.1697, 0.8317, 0.0042], ["Ga", 0.9975, 0.9983, 0.0016], ["Ga", 0.1728, 0.33, 0.9945], ["Ga", 0.3327, 0.6645, 0.0018], ["Ga", 0.3347, 0.1672, 0.0015], ["Ga", 0.5073, 0.5061, 0.9982], ["Ga", 0.6651, 0.8347, 0.9989], ["Ga", 0.4961, 0.9997, 0.9992], ["Ga", 0.6679, 0.3393, 0.9975], ["Ga", 0.8412, 0.6678, 0.0011], ["Ga", 0.8306, 0.1657, 0.9997], ["N", 0.1681, 0.6636, 0.0145], ["N", 0.3357, 0.0013, 0.0142], ["N", 0.1664, 0.1661, 0.012], ["N", 0.3359, 0.496, 0.0114], ["N", 0.4991, 0.8347, 0.0127], ["N", 0.502, 0.3381, 0.0116], ["N", 0.6728, 0.6713, 0.0119], ["N", 0.8299, 0.9995, 0.0128], ["N", 0.6638, 0.1702, 0.0113], ["N", 0.8349, 0.4974, 0.0131], ["N", 0.0031, 0.8348, 0.0139], ["N", 0.0045, 0.3296, 0.0105], ["Ga", 0.1669, 0.6656, 0.0525], ["Ga", 0.3348, 0.0008, 0.0522], ["Ga", 0.1667, 0.1677, 0.0509], ["Ga", 0.3332, 0.4978, 0.0506], ["Ga", 0.5002, 0.8341, 0.0513], ["Ga", 0.5012, 0.3349, 0.0508], ["Ga", 0.6672, 0.6675, 0.051], ["Ga", 0.832, 0.9996, 0.0514], ["Ga", 0.6659, 0.1677, 0.0506], ["Ga", 0.833, 0.4989, 0.0514], ["Ga", 0.9998, 0.8335, 0.0522], ["Ga", 0.0016, 0.3323, 0.0503], ["N", 0.0, 0.5, 0.0642], ["N", 0.1667, 0.8333, 0.0642], ["N", 0.0, 0.0, 0.0642], ["N", 0.1667, 0.3333, 0.0642], ["N", 0.3333, 0.6667, 0.0642], ["N", 0.3333, 0.1667, 0.0642], ["N", 0.5, 0.5, 0.0642], ["N", 0.6667, 0.8333, 0.0642], ["N", 0.5, 0.0, 0.0642], ["N", 0.6667, 0.3333, 0.0642], ["N", 0.8333, 0.6667, 0.0642], ["N", 0.8333, 0.1667, 0.0642], ["Ga", 0.0, 0.5, 0.1029], ["Ga", 0.1667, 0.8333, 0.1029], ["Ga", 0.0, 0.0, 0.1029], ["Ga", 0.1667, 0.3333, 0.1029], ["Ga", 0.3333, 0.6667, 0.1029], ["Ga", 0.3333, 0.1667, 0.1029], ["Ga", 0.5, 0.5, 0.1029], ["Ga", 0.6667, 0.8333, 0.1029], ["Ga", 0.5, 0.0, 0.1029], ["Ga", 0.6667, 0.3333, 0.1029], ["Ga", 0.8333, 0.6667, 0.1029], ["Ga", 0.8333, 0.1667, 0.1029], ["N", 0.1667, 0.6667, 0.1156], ["N", 0.3333, 1.0, 0.1156], ["N", 0.1667, 0.1667, 0.1156], ["N", 0.3333, 0.5, 0.1156], ["N", 0.5, 0.8333, 0.1156], ["N", 0.5, 0.3333, 0.1156], ["N", 0.6667, 0.6667, 0.1156], ["N", 0.8333, 1.0, 0.1156], ["N", 0.6667, 0.1667, 0.1156], ["N", 0.8333, 0.5, 0.1156], ["N", 0.0, 0.8333, 0.1156], ["N", 1.0, 0.3333, 0.1156], ["Ga", 0.1667, 0.6667, 0.1544], ["Ga", 0.3333, 1.0, 0.1544], ["Ga", 0.1667, 0.1667, 0.1544], ["Ga", 0.3333, 0.5, 0.1544], ["Ga", 0.5, 0.8333, 0.1544], ["Ga", 0.5, 0.3333, 0.1544], ["Ga", 0.6667, 0.6667, 0.1544], ["Ga", 0.8333, 1.0, 0.1544], ["Ga", 0.6667, 0.1667, 0.1544], ["Ga", 0.8333, 0.5, 0.1544], ["Ga", 0.0, 0.8333, 0.1544], ["Ga", 1.0, 0.3333, 0.1544], ["N", 0.0, 0.5, 0.1671], ["N", 0.1667, 0.8333, 0.1671], ["N", 0.0, 0.0, 0.1671], ["N", 0.1667, 0.3333, 0.1671], ["N", 0.3333, 0.6667, 0.1671], ["N", 0.3333, 0.1667, 0.1671], ["N", 0.5, 0.5, 0.1671], ["N", 0.6667, 0.8333, 0.1671], ["N", 0.5, 0.0, 0.1671], ["N", 0.6667, 0.3333, 0.1671], ["N", 0.8333, 0.6667, 0.1671], ["N", 0.8333, 0.1667, 0.1671], ["Ga", 0.0, 0.5, 0.2059], ["Ga", 0.1667, 0.8333, 0.2059], ["Ga", 0.0, 0.0, 0.2059], ["Ga", 0.1667, 0.3333, 0.2059], ["Ga", 0.3333, 0.6667, 0.2059], ["Ga", 0.3333, 0.1667, 0.2059], ["Ga", 0.5, 0.5, 0.2059], ["Ga", 0.6667, 0.8333, 0.2059], ["Ga", 0.5, 0.0, 0.2059], ["Ga", 0.6667, 0.3333, 0.2059], ["Ga", 0.8333, 0.6667, 0.2059], ["Ga", 0.8333, 0.1667, 0.2059], ["N", 0.1667, 0.6667, 0.2186], ["N", 0.3333, 1.0, 0.2186], ["N", 0.1667, 0.1667, 0.2186], ["N", 0.3333, 0.5, 0.2186], ["N", 0.5, 0.8333, 0.2186], ["N", 0.5, 0.3333, 0.2186], ["N", 0.6667, 0.6667, 0.2186], ["N", 0.8333, 1.0, 0.2186], ["N", 0.6667, 0.1667, 0.2186], ["N", 0.8333, 0.5, 0.2186], ["N", 0.0, 0.8333, 0.2186], ["N", 1.0, 0.3333, 0.2186], ["H", 0.3333, 1.0, 0.2388], ["H", 0.1667, 0.1667, 0.2388], ["H", 0.3333, 0.5, 0.2388], ["H", 0.5, 0.8333, 0.2388], ["H", 0.6667, 0.6667, 0.2388], ["H", 0.6667, 0.1667, 0.2388], ["H", 0.8333, 0.5, 0.2388], ["H", 0.0, 0.8333, 0.2388], ["H", 1.0, 0.3333, 0.2388], ["O", 0.0275, 0.318, 0.6377], ["O", 0.1408, 0.616, 0.833], ["O", 0.6967, 0.8238, 0.6845], ["O", 0.9701, 0.9221, 0.8905], ["O", 0.4793, 0.9899, 0.9614], ["O", 0.4822, 0.8001, 0.9182], ["O", 0.2547, 0.1086, 0.6852], ["Nb", 0.9481, 0.961, 0.9299], ["O", 0.1941, 0.8275, 0.8722], ["Nb", 0.8483, 0.8501, 0.6095], ["O", 0.0081, 0.5222, 0.5926], ["O", 0.7832, 0.1347, 0.9641], ["Nb", 0.7839, 0.722, 0.8866], ["O", 0.3489, 0.5231, 0.6386], ["O", 0.6204, 0.1632, 0.8268], ["O", 0.4647, 0.9807, 0.5932], ["O", 0.2989, 0.9864, 0.7743], ["Nb", 0.2726, 0.9849, 0.9448], ["O", 0.1697, 0.0232, 0.848], ["Nb", 0.1562, 0.7864, 0.8331], ["O", 0.9397, 0.7776, 0.6391], ["O", 0.7513, 0.5925, 0.6833], ["O", 0.4666, 0.1457, 0.6376], ["Hf", 0.4723, 0.0589, 0.7986], ["O", 0.3339, 0.8964, 0.8222], ["Nb", 0.8104, 0.236, 0.8259], ["O", 0.1948, 0.6889, 0.92], ["O", 0.8747, 0.6622, 0.9654], ["O", 0.6954, 0.8265, 0.5907], ["O", 0.8208, 0.1184, 0.6756], ["Nb", 0.1182, 0.9393, 0.7718], ["O", 0.556, 0.5586, 0.961], ["O", 0.5541, 0.2422, 0.687], ["O", 0.6467, 0.3175, 0.5924], ["O", 0.6482, 0.5435, 0.9054], ["O", 0.2944, 0.6353, 0.8727], ["O", 0.5018, 0.4322, 0.7168], ["O", 0.5448, 0.4075, 0.6427], ["O", 0.0298, 0.5257, 0.9653], ["O", 0.1627, 0.0798, 0.7411], ["Nb", 0.5132, 0.5402, 0.6269], ["Nb", 0.1479, 0.9696, 0.7125], ["O", 0.8314, 0.9294, 0.7683], ["O", 0.2614, 0.2161, 0.8901], ["O", 0.6415, 0.084, 0.9109], ["O", 0.4945, 0.9144, 0.8716], ["O", 0.0765, 0.8485, 0.9283], ["Hf", 0.1796, 0.0046, 0.8882], ["O", 0.0647, 0.8158, 0.8035], ["O", 0.6249, 0.8328, 0.9626], ["O", 0.6839, 0.806, 0.873], ["O", 0.1662, 0.3577, 0.5917], ["O", 0.8209, 0.489, 0.6339], ["Nb", 0.87, 0.1588, 0.6323], ["Nb", 0.3864, 0.0528, 0.6744], ["O", 0.84, 0.2316, 0.7545], ["O", 0.7269, 0.2059, 0.6376], ["Nb", 0.6483, 0.3152, 0.6281], ["Nb", 0.7198, 0.5459, 0.9405], ["O", 0.124, 0.0969, 0.796], ["Nb", 0.2305, 0.1777, 0.825], ["O", 0.6676, 0.3871, 0.9616], ["O", 0.2192, 0.3475, 0.8362], ["O", 0.2681, 0.9247, 0.648], ["O", 0.6787, 0.7021, 0.6379], ["O", 0.3125, 0.1283, 0.5928], ["O", 0.3943, 0.1991, 0.8145], ["Nb", 0.4581, 0.6466, 0.9416], ["O", 0.3164, 0.6551, 0.5928], ["O", 0.9593, 0.9721, 0.966], ["O", 0.1409, 0.3756, 0.8886], ["O", 0.0066, 0.1634, 0.9207], ["O", 0.1719, 0.0827, 0.9292], ["O", 0.5108, 0.5084, 0.5915], ["O", 0.7706, 0.9612, 0.9183], ["O", 0.8366, 0.383, 0.7993], ["O", 0.1162, 0.6276, 0.6381], ["O", 0.7548, 0.4351, 0.7336], ["Nb", 0.1538, 0.4483, 0.8562], ["O", 0.1879, 0.8239, 0.9679], ["O", 0.5168, 0.9751, 0.6791], ["O", 0.0606, 0.8214, 0.7429], ["O", 0.3473, 0.1405, 0.9659], ["O", 0.8066, 0.7587, 0.927], ["Nb", 0.6756, 0.9804, 0.6925], ["O", 0.8461, 0.1506, 0.5955], ["Nb", 0.6447, 0.0038, 0.9431], ["Nb", 0.7652, 0.3385, 0.7644], ["O", 0.965, 0.3644, 0.8484], ["O", 0.8785, 0.5475, 0.9217], ["O", 0.9932, 0.9825, 0.5903], ["O", 0.5842, 0.2167, 0.7709], ["O", 0.8455, 0.1367, 0.8022], ["Nb", 0.3269, 0.9924, 0.6112], ["O", 0.5743, 0.9631, 0.7842], ["O", 0.869, 0.6774, 0.8627], ["O", 0.2008, 0.3136, 0.9587], ["O", 0.7842, 0.1013, 0.8588], ["O", 0.3543, 0.4938, 0.9209], ["Nb", 0.1961, 0.2834, 0.9199], ["O", 0.857, 0.6871, 0.5922], ["O", 0.3405, 0.986, 0.9103], ["O", 0.3344, 0.6392, 0.9654], ["O", 0.8676, 0.9774, 0.6384], ["O", 0.6851, 0.996, 0.7294], ["Hf", 0.1864, 0.5032, 0.6157], ["Nb", 0.748, 0.0274, 0.7667], ["Nb", 0.822, 0.7695, 0.6696], ["O", 0.9751, 0.8714, 0.6922], ["Nb", 0.0406, 0.6555, 0.9412], ["O", 0.2909, 0.9292, 0.7061], ["Nb", 0.6359, 0.4185, 0.7038], ["Nb", 0.9862, 0.6389, 0.619], ["O", 0.1596, 0.8283, 0.5955], ["Nb", 0.3313, 0.789, 0.8916], ["Nb", 0.6789, 0.9754, 0.8833]]}, "definitions": "The barrier for holes is the channel's valence edge less the insulator's, and that for electrons is the insulator's conduction edge less the channel's. By our own rule, the glass's valence edge passes over one filled level for every 20 anions, which in oxides usually puts it 0.2 to 0.7 eV under the highest, and with nitrogen can put it further. Its conduction edge passes over up to as many empty levels that are spread over fewer than ten atoms.", "run_times": ["r²SCAN and HSE06 on the channel's crystal (4 atoms): 11 s on 16 vCPUs (Intel Xeon).", "melt, quench and vibrations of the glass with PET-MAD, 6 runs (100 atoms): 1,700 to 2,120 s each on 4 vCPUs (AMD EPYC).", "r²SCAN relaxation of the glass in the DFT code, 6 runs (100 atoms): 446 to 1,122 s each on 16 vCPUs (AMD EPYC, Intel Xeon).", "levels of the glass in the DFT code, once with HSE06 and twice with dielectric-dependent PBE0, 6 runs (100 atoms): 338 to 763 s each on 16 vCPUs (AMD EPYC, Intel Xeon).", "melt and quench of the insulator on the channel with PET-MAD, 10 runs (284 atoms): 696 to 1,613 s each on 16 vCPUs (AMD EPYC, Intel Xeon).", "r²SCAN relaxation of the stack in the DFT code, 10 runs (374 atoms): 501 to 813 s each on 16 vCPUs (AMD EPYC, Intel Xeon)."]}